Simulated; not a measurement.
{"fragment": "BCl3", "formula": "BCl3", "face": "Rh(100)", "about": "Part of a network of reactions for the thermal atomic layer deposition of Rh on itself. The slab was cut from the crystal at rev-vdW-DF2's lattice (a = 3.811 Å), and is 7.6 Å thick, with its lowest 60% of atoms held. In rev-vdW-DF2 its surface energy is 14% above that of the lowest face that was tried, (111). In rev-vdW-DF2's tests of this slab with Cl, CO and an adatom, a finer k-mesh than the energies' moved an energy of adsorption by up to 0.01 eV (0.6%), a wider cell (where the site was the same) by 0.007 eV (0.4%), and more held layers by 0.02 eV (1.1%), where the percentages are of those energies' mean size.", "method": "Plane-wave PAW DFT. rev-vdW-DF2 made the structures and vibrations, from starts that learned potentials proposed, and r²SCAN+rVV10, optB88-vdW and RPBE are single points on those structures. optB88-vdW is close kin to rev-vdW-DF2, so their agreement shows little, and RPBE has no dispersion, so it binds large fragments too weakly. A star marks what is adsorbed. Each fragment is alone in its cell on a clean face, where a film that grows is crowded and rough. Energies are electronic, with no zero-point energy unless they say so. The slab is Rh80, with its lowest 48 atoms held, in a cell of 1.16 nm² by 25 Å, with a dipole correction. Its k-mesh is 2×2 shifted for structures and 3×3 for energies, which are extrapolated from a Gaussian smearing of 0.2 eV. Each energy had a search for lower electronic states. rev-vdW-DF2's also tested for a magnet, and the other methods have spin only where it found one. Free molecules and solids were relaxed in rev-vdW-DF2 too, in cells and meshes of their own, and each method has one cutoff for them and the slab. Atoms count as bonded within 1.22 times the sum of their covalent radii plus 0.1 Å, and hollows of different stacking aren't told apart. Wavenumbers are with the slab held still, so by the reduced mass the stretch of a bond to one of its atoms is too low, by up to about half where that atom is much the lighter.", "search": "The learned potential PET-MAD relaxed 112 starts, which were made by docking it at random sites. It then tried 64 changes to the lowest. Another learned potential relaxed 144 more starts. DFT relaxed 5 of the proposed structures.", "known_errors": ["Against 9 binding energies of H, O and small molecules on Ru, Rh and Ir, derived from measurements, the mean absolute error was 0.33 eV (29% of the mean size) in rev-vdW-DF2, 0.49 (43%) in r²SCAN+rVV10, 0.33 (29%) in optB88-vdW and 0.29 (25%) in RPBE. In rev-vdW-DF2, all of them were too strong. RPBE's error is mostly that of NH₃ and two alkanes, which it binds too weakly or not at all. In rev-vdW-DF2, 7 differences between them of over 0.2 eV (0.61 on average) were 25% off, and 100% had the right sign. So rev-vdW-DF2 missed our pass mark (0.2 eV and 25%, with differences under 50% off and 85% right in sign). Trends between faces are barely tested. No measured case had a halogen, a precursor or a large ligand, or was on Mo or a compound.", "A random 75 early fragments were searched again, about three times as hard and from another seed. In rev-vdW-DF2 that found a state over 0.1 eV lower (3% of a mean formation energy) in 6 of them, by at most 0.8 eV. The larger ones among them had had about 50 to 65 starts on PET-MAD, where later ones have 112."], "first_starts_that_became_something_else_on_PET-MAD": {"BCl* + 2 Cl*": 30, "BCl2* + Cl*": 5}, "adsorption_energy_eV": {"reaction": "BCl3(g) → BCl3*", "rev-vdW-DF2": -1.62, "r²SCAN+rVV10": -2.02, "optB88-vdW": -1.56, "RPBE": -0.27, "range": "1.75 eV, 128% of their mean size (0.46 eV without RPBE)", "signs": "agree"}, "formation_energy_eV": {"reaction": "3 HCl(g) + BH3(g) → BCl3* + 3 H2(g)", "rev-vdW-DF2": -4.04, "r²SCAN+rVV10": -4.43, "optB88-vdW": -3.99, "RPBE": -2.4, "range": "2.03 eV, 55% of their mean size (0.44 eV without RPBE)", "signs": "agree"}, "desorption": {"about": "Whole, by detailed balance with an ideal gas, assuming that every collision sticks with no barrier, on 15 sites a nm². It may react sooner. The adsorbate's atoms vibrate harmonically on a rigid slab, with imaginary modes and those under 50 cm⁻¹ raised to that, which understates the entropy of what is loosely bound.", "°C": [200, 300, 400], "rev-vdW-DF2_zero_point_change_on_adsorbing_eV": -0.02, "free_energy_of_adsorption_at_10_Pa_eV": {"rev-vdW-DF2": [-0.39, -0.14, 0.1], "r²SCAN+rVV10": [-0.79, -0.54, -0.3], "optB88-vdW": [-0.33, -0.08, 0.16]}, "log10_rate_constant_per_s": {"rev-vdW-DF2": [-0.3, 2.6, 4.5], "r²SCAN+rVV10": [-4.5, -0.9, 1.6], "optB88-vdW": [0.4, 3.1, 5.0], "range": [4.9, 4.0, 3.4]}, "unbound_at_this_structure_or_too_weakly_bound_for_a_rate_in": ["RPBE"]}, "in_rev-vdW-DF2": {"bonded": "Cl to 2 Rh; B to 2 Rh; Cl to 1 Rh (×2)", "bonds_to_the_slab_Å": {"Cl1–Rh(s)": [2.52, 2.52], "B2–Rh(s)": [2.21, 2.22], "Cl3–Rh(s)": [2.46], "Cl4–Rh(s)": [2.46]}, "own_bonds_Å": {"Cl1–B2": 1.92, "B2–Cl3": 1.89, "B2–Cl4": 1.89}, "bader_charge_e": -0.34, "bader_charges_e": {"Cl1": -0.53, "B2": 1.28, "Cl3": -0.54, "Cl4": -0.54}, "work_function_eV": {"clean": 5.37, "with_it": 5.12}, "d_band_centre_of_the_bonded_atoms_when_clean_eV": -1.69, "largest_move_of_a_slab_atom_Å": 0.14, "wavenumbers_cm-1": "44 70 80 152 157 178 201 208 312 445 532 583", "poses_and_their_eV_above_it_on_the_structures_mesh": [["Cl to 2 Rh; B to 2 Rh; Cl to 1 Rh (×2)", 0.0], ["Cl to 1 Rh (×2); B to 2 Rh; Cl to 2 Rh", 0.0], ["Cl to 1 Rh (×2); B to 1 Rh", 0.03], ["Cl to 2 Rh; B to 1 Rh; Cl to 1 Rh", 0.05], ["Cl to 1 Rh (×3); B to 1 Rh", 0.07]], "structure_Å": "Cl1 0.00 0.00 2.12; B2 1.89 0.00 1.80; Cl3 2.64 -1.55 2.57; Cl4 2.64 1.55 2.57; Rh(s) -0.34 -1.41 0.05; Rh(s) -0.34 1.41 0.05; Rh(s) 2.41 -1.36 0.13; Rh(s) 2.41 1.36 0.13"}, "run_times": ["a search for a fragment's poses with the learned potential PET-MAD (84 atoms): 582 s on 16 vCPUs (AMD EPYC).", "relaxations with a learned potential, and not DFT (84 atoms): 6 s on one shared H100.", "rev-vdW-DF2 relaxation of a slab, 6 runs (80 to 84 atoms): 67 to 229 s each on 16 vCPUs (AMD EPYC, Intel Xeon).", "rev-vdW-DF2 single point on a slab, with a search for lower electronic states, 4 runs (80 to 84 atoms): 36 to 568 s each on 16 vCPUs (AMD EPYC, Intel Xeon).", "r²SCAN+rVV10 single point on a slab, with a search for lower electronic states, 2 runs (80 to 84 atoms): 157 to 762 s each on 16 vCPUs (AMD EPYC, Intel Xeon).", "optB88-vdW single point on a slab, with a search for lower electronic states, 2 runs (80 to 84 atoms): 113 to 129 s each on 16 vCPUs (Intel Xeon).", "RPBE single point on a slab, with a search for lower electronic states, 2 runs (80 to 84 atoms): 68 to 153 s each on 16 vCPUs (AMD EPYC, Intel Xeon).", "rev-vdW-DF2 force constants of an adsorbate by finite differences in the DFT code (84 atoms): 807 s on 16 vCPUs (Intel Xeon)."]}